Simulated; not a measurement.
{"reaction": "Mo(CO)5(PH3) → Mo(CO)4(PH3) + CO", "what": "Loss of CO from pentacarbonyl(phosphine)molybdenum as a neutral molecule, in the gas", "ligands": {"CO": "carbonyl", "PH3": "phosphine"}, "about": "Each species is calculated as one uncharged molecule in vacuum, in its lowest form found, whatever its form in a real solid, liquid or vapour. Molecules are chosen to fill series, and some have never been made.", "series": ["Loss of CO from M(CO)5(PH3) as a neutral molecule, in the gas", "Loss of CO from Mo(CO)5Z (Z neutral) as a neutral molecule, in the gas"], "method": {"program": "The DFT code, in Gaussian basis sets, with all electrons and scalar relativity (X2C).", "structures": "Shapes, conformers and spins were searched with the learned potential OrbMol-v2. The lowest few of each spin were then relaxed in PBE0-D3(BJ), which also gave the harmonic vibrations. That used x2c-TZVPPall on C and H, and the energies' basis on other atoms.", "energies": "Single points on those structures, each with a search for lower electronic states, in x2c-TZVPPall (quadruple zeta from K on) with added diffuse functions, and with no counterpoise correction. Open shells are unrestricted, and so is a singlet where that lowers it. Each species has the spin that is lowest in ωB97M-V, which is the main method. ωB97M(2) is a double hybrid. Its second-order term can fail badly for a partly filled d shell, above all in the first row.", "CCSD(T)": "On restricted Hartree–Fock orbitals, in x2c-TZVPPall, plus MP2's change on going to x2c-QZVPPall with added diffuse functions. Hf to Hg instead have cc-pwCVTZ-PP and cc-pwCVQZ-PP, with core potentials. The valence is correlated, with any shells just under it, and the rest is frozen. It isn't extrapolated to a complete basis.", "thermal_terms": "An ideal gas at 1 bar, of rigid rotors with PBE0-D3(BJ)'s unscaled harmonic vibrations. The entropy of modes under about 100 cm⁻¹ is damped by Grimme's formula. Only one conformer counts, so entropies and free energies of floppy molecules are rough. All the methods share these terms, and the spin–orbit shift.", "charges_and_bond_orders": "Intrinsic charges and spin populations come from the DFT code's own form of intrinsic atomic orbitals, and bond orders are Wiberg–Mayer indices in similar orbitals.", "spin_orbit_coupling": "Its shift is that of self-consistent two-component PBE0, in a triple-zeta basis with spin–orbit core potentials on heavy atoms. A light degenerate radical has its first-order lowering instead, and a free F, Cl or Br atom has its hydride's shift plus that lowering (an atom's from the DFT code's built-in PBE atom)."}, "check_against_measurements": "On 25 measured binding enthalpies of neutral ligands (mostly CO on transition metals, and amines and ethers on group 13), ωB97M-V is off by a mean of 13 kJ/mol (12%), and misses the marks that were set beforehand. Its changes between like molecules are 52% off, and 23 of the 27 clear ones have the right sign. The other methods' mean errors are PBE0-D3(BJ) 14% (a miss), r²SCAN-D4 17% (a miss), ωB97M(2) 27% (a miss), CCSD(T) 9.9% on 18. CCSD(T)'s leaves out 2 cases with a free Cu atom or opposed spins, withheld by a rule made after this check showed that such values can be far off.", "check_of_the_search": "Of 139 random reactions that were searched again, with 2.5 times the effort and other random starts, 0 of 263 species and 2 of 32 saddles came out over 4 kJ/mol lower. The largest fall in a barrier was 41 kJ/mol (13%). The reaction enthalpies moved by a mean of 0.1 kJ/mol (0.04%). That leaves out 1 whose repeat hadn't ended.", "products_less_reactants": {"enthalpy_at_298_K_kJ_per_mol": {"ωB97M-V": 156.1, "PBE0-D3(BJ)": 173.0, "r²SCAN-D4": 173.5, "ωB97M(2)": 167.9, "CCSD(T)": 160.1}, "agreement": "The 5 values agree on its sign. They span 17 kJ/mol, or 11% of ωB97M-V's.", "its_parts_kJ_per_mol": {"ωB97M-V electronic energy": 162.7, "spin–orbit shift": -0.1, "PBE0-D3(BJ) zero-point energy": -8.3, "heating to 298 K": 1.9}, "PBE0-D3(BJ)_entropy_at_298_K_J_per_mol_K": 155, "ωB97M-V_Gibbs_energy_at_1_bar_kJ_per_mol": {"298 K": 110, "500 K": 77, "700 K": 44}, "D3(BJ)_dispersion's_part_of_PBE0's_value_kJ_per_mol": 11.2}, "the_broken_bond_in_PBE0-D3(BJ)": {"ligand": "CO", "distances_Å": {"Mo–C": 2.042}, "bond_order": 0.82, "relaxed_force_constant_N_per_m": 211, "ligand's_intrinsic_charge_e": -0.07, "ligand's_Bader_charge_e": -0.26, "electronic_energy_to_part_the_unrelaxed_fragments_kJ_per_mol": 196, "their_relaxation_afterwards_kJ_per_mol": {"the rest": -15, "the ligand": -1}}, "ceilings_on_the_rate": {"method": "A rough ceiling, as no path was searched: the equilibrium constant, times the rate at which the two products would rejoin if every collision of hard spheres 5 Å across did so, and at most kT/h. A barrier to rejoining, a change of spin or the need to line up makes the real rate lower, perhaps by powers of ten. It's the forward rate alone, in the high-pressure limit, so a small molecule at a reactor's pressure can be far slower, and a surface far faster. The rates aren't checked against measurements, and an error of 10 kJ/mol changes one 8-fold at 300 °C. The methods share their entropies, whose error can be tenfold too, and isn't in the spread.", "200 °C": {"log10_of_the_rate_per_s": {"ωB97M-V": 0.9, "PBE0-D3(BJ)": -1.0, "r²SCAN-D4": -1.0, "ωB97M(2)": -0.4, "CCSD(T)": 0.5}, "spread_across_methods_in_powers_of_ten": 1.9, "in_ωB97M-V": {"set_by": "the products' parting", "ΔH_kJ_per_mol": 155, "log10_of_the_prefactor_of_exp(−ΔH/RT)_per_s": 18.0}}, "300 °C": {"log10_of_the_rate_per_s": {"ωB97M-V": 3.9, "PBE0-D3(BJ)": 2.4, "r²SCAN-D4": 2.3, "ωB97M(2)": 2.8, "CCSD(T)": 3.5}, "spread_across_methods_in_powers_of_ten": 1.6, "in_ωB97M-V": {"set_by": "the products' parting", "ΔH_kJ_per_mol": 154, "log10_of_the_prefactor_of_exp(−ΔH/RT)_per_s": 17.9}}, "400 °C": {"log10_of_the_rate_per_s": {"ωB97M-V": 6.0, "PBE0-D3(BJ)": 4.7, "r²SCAN-D4": 4.7, "ωB97M(2)": 5.1, "CCSD(T)": 5.7}, "spread_across_methods_in_powers_of_ten": 1.3, "in_ωB97M-V": {"set_by": "the products' parting", "ΔH_kJ_per_mol": 153, "log10_of_the_prefactor_of_exp(−ΔH/RT)_per_s": 17.9}}}, "species": [{"species": "Mo(CO)5(PH3)", "name": "pentacarbonyl(phosphine)molybdenum", "formula": "C5H3MoO5P", "spin": "singlet", "spins_tried": ["singlet", "triplet", "quintet"], "starts_relaxed": {"by the learned potential": 28, "by DFT, until clearly higher": 3}, "in_PBE0-D3(BJ)": {"bonds_to_the_centre": [{"ligand": "CO", "count": 4, "distances_Å": {"Mo–C": 2.041}, "bond_order": 0.83, "relaxed_force_constant_N_per_m": 213, "ligand's_intrinsic_charge_e": -0.08}, {"ligand": "CO", "count": 1, "distances_Å": {"Mo–C": 2.004}, "bond_order": 0.93, "relaxed_force_constant_N_per_m": 246, "ligand's_intrinsic_charge_e": -0.05}, {"ligand": "PH3", "count": 1, "distances_Å": {"Mo–P": 2.482}, "bond_order": 0.48, "relaxed_force_constant_N_per_m": 124, "ligand's_intrinsic_charge_e": 0.21}], "angles_degrees": {"C–Mo–C": [90, 180], "C–Mo–P": [90, 180]}, "centre's_charge_e": {"intrinsic": 0.13, "Bader": 1.23}, "dipole_moment_D": 3.79, "highest_filled_level_eV": -6.73, "orbital_gap_eV": 5.05, "zero_point_energy_kJ_per_mol": 181.4, "entropy_at_298_K_J_per_mol_K": 511, "strongest_harmonic_infrared_bands_[cm⁻¹,km/mol]": [[407, 104], [621, 207], [1033, 180], [2071, 5255], [2181, 160]], "atoms_Å": "Mo 0.000 0.000 0.000; C -0.559 0.617 1.864; O -0.864 0.965 2.905; C 0.549 -0.619 -1.867; O 0.852 -0.964 -2.909; C 0.669 -1.762 0.784; O 1.043 -2.744 1.224; C 1.813 0.812 0.268; O 2.845 1.274 0.422; C -0.677 1.760 -0.782; O -1.050 2.745 -1.216; P -2.250 -0.997 -0.324; H -2.643 -1.480 -1.591; H -3.403 -0.222 -0.070; H -2.638 -2.131 0.421"}}, {"species": "Mo(CO)4(PH3)", "name": "tetracarbonyl(phosphine)molybdenum", "formula": "C4H3MoO4P", "spin": "singlet", "spins_tried": ["singlet", "triplet", "quintet"], "starts_relaxed": {"by the learned potential": 42, "by DFT, until clearly higher": 8}, "in_PBE0-D3(BJ)": {"bonds_to_the_centre": [{"ligand": "CO", "count": 2, "distances_Å": {"Mo–C": 2.035}, "bond_order": 0.85, "relaxed_force_constant_N_per_m": 207, "ligand's_intrinsic_charge_e": -0.09}, {"ligand": "CO", "count": 1, "distances_Å": {"Mo–C": 1.915}, "bond_order": 1.3, "relaxed_force_constant_N_per_m": 343, "ligand's_intrinsic_charge_e": -0.09}, {"ligand": "CO", "count": 1, "distances_Å": {"Mo–C": 1.994}, "bond_order": 0.98, "relaxed_force_constant_N_per_m": 244, "ligand's_intrinsic_charge_e": -0.07}, {"ligand": "PH3", "count": 1, "distances_Å": {"Mo–P": 2.482}, "bond_order": 0.48, "relaxed_force_constant_N_per_m": 114, "ligand's_intrinsic_charge_e": 0.19}], "angles_degrees": {"C–Mo–C": [88, 90, 175], "C–Mo–P": [90, 91, 179]}, "centre's_charge_e": {"intrinsic": 0.15, "Bader": 1.16}, "dipole_moment_D": 5.01, "highest_filled_level_eV": -6.46, "orbital_gap_eV": 3.71, "zero_point_energy_kJ_per_mol": 159.7, "entropy_at_298_K_J_per_mol_K": 468, "strongest_harmonic_infrared_bands_[cm⁻¹,km/mol]": [[1027, 193], [2013, 1047], [2052, 2327], [2062, 879], [2150, 259]], "atoms_Å": "Mo 0.000 0.000 0.000; C 0.627 1.161 -1.549; O 1.047 1.828 -2.374; C -0.490 -1.118 1.628; O -0.690 -1.719 2.577; C 1.569 0.548 0.951; O 2.513 0.875 1.525; C 1.053 -1.528 -0.730; O 1.700 -2.385 -1.124; P -1.287 1.915 0.914; H -2.647 2.136 0.585; H -0.843 3.229 0.656; H -1.436 2.045 2.312"}}, {"species": "CO", "name": "carbon monoxide", "formula": "CO", "smiles": "[C-]#[O+]", "spin": "singlet"}], "run_times": ["search over shapes, conformers and spins, with the learned potential OrbMol-v2, 3 runs (2 to 15 atoms): 11 to 106 s each on 4 vCPUs (AMD EPYC, Intel Xeon).", "PBE0-D3(BJ) relaxations and vibrations, in the DFT code, 2 runs (13 to 15 atoms): 1,055 to 1,206 s each on 8 vCPUs (AMD EPYC).", "single points in four functionals, with PBE0's charges and bond orders, in the DFT code, 2 runs (13 to 15 atoms): 155 to 197 s each on 8 vCPUs (AMD EPYC).", "PBE0-D3(BJ) relaxations and vibrations, in the DFT code (2 atoms): 6 s on 4 vCPUs (AMD EPYC).", "single points in four functionals, with PBE0's charges and bond orders, in the DFT code (2 atoms): 9 s on 4 vCPUs (AMD EPYC).", "PBE0 single points without and with spin–orbit coupling, in the DFT code (15 atoms): 23 s on 8 vCPUs (AMD EPYC).", "CCSD(T) in a triple-zeta basis, and MP2 in a quadruple-zeta one, in the DFT code (15 atoms): 423 s on 32 vCPUs (AMD EPYC).", "PBE0 single points without and with spin–orbit coupling, in the DFT code, 2 runs (2 to 13 atoms): 3 to 16 s each on 4 vCPUs (AMD EPYC).", "CCSD(T) in a triple-zeta basis, and MP2 in a quadruple-zeta one, in the DFT code (13 atoms): 405 s on 16 vCPUs (AMD EPYC).", "CCSD(T) in a triple-zeta basis, and MP2 in a quadruple-zeta one, in the DFT code (2 atoms): 3 s on 4 vCPUs (AMD EPYC).", "PBE0-D3(BJ) single points of the two unrelaxed fragments, in the DFT code (13 atoms): 24 s on 8 vCPUs (AMD EPYC)."]}